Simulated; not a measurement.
{"formula": "LiTcO2F4", "space_group": "P-42_1m", "property": "relaxed structure and formation energy", "method": {"name": "r²SCAN+rVV10", "program": "dft", "known_error": "On layered crystals in our tests, it missed measured formation enthalpies by 0.08 eV per atom and volumes by 1.9% on average; but in 131 F-rich crystals, r²SCAN+rVV10, mostly without a U, made every volume smaller than the measured one, by 6% on average. Its competing phases and elements may have used any of our builds. Put on one zero, their energies agreed within 0.13 meV per atom in nine of ten, but about one magnetic run in fifty ended in another state."}, "notes": ["A learned potential took the relaxation's first steps, and DFT finished it. No distortion of lower symmetry was looked for, except any that an order of spins or orbitals brings, so the crystal may be unstable against one.", "The hull is built from a list of measured and predicted phases of these elements, in the same method. Most of those were relaxed by a learned potential and then loosely by DFT, which in a few left the potential's cell as it was.", "In our tests the cohesive energies of 22 transition metals missed by 0.4 eV per atom on average, and a compound carries its elements' errors in proportion.", "The density takes Tc's mass number as 98.", "A label such as F1 counts that element's sites, in the structure's order.", "The formation energy is relative to bcc Li, hcp Tc, O₂ molecules and F₂ molecules.", "Our list of phases has no other structure of this formula, so none was compared.", "Technetium has no stable isotope, so this crystal is radioactive.", "The gap of a halide in r²SCAN+rVV10 is typically 25 to 35% too narrow, by our tests."], "structure": {"cell": {"a": 4.627, "c": 8.698}, "sites": [["Li", "2c", 0, 0.5, 0.0793], ["Tc", "2c", 0, 0.5, 0.7211], ["O", "4e", 0.1991, 0.6991, 0.6025], ["F", "4e", 0.189, 0.689, 0.9036], ["F", "4e", 0.2178, 0.7178, 0.2432]], "relaxed_in": "r²SCAN+rVV10", "before_relaxation": {"source": "a guess, made by putting other elements into another crystal's structure, and relaxing or resizing it with learned potentials", "space_group": "P-42_1m", "cell": {"a": 4.645, "c": 8.846}, "sites": [["Li", "2c", 0, 0.5, 0.0802], ["Tc", "2c", 0, 0.5, 0.7249], ["O", "4e", 0.1978, 0.6978, 0.6072], ["F", "4e", 0.1886, 0.6886, 0.9047], ["F", "4e", 0.2179, 0.7179, 0.2423]]}}, "values": {"formation_energy_eV_per_atom": -2.267, "energy_above_hull_meV_per_atom": 0, "cohesive_energy_eV_per_atom": 4.46, "band_gap_eV": 2.95, "gap_is_direct": false, "least_direct_gap_eV": 3.0, "density_g_per_cm3": 3.8, "volume_Å3_per_atom": 11.64, "magnetic_order": "none", "dimensions_of_bonding": 2, "is_polar": false, "nearest_neighbours_Å": {"Tc–O": 1.66, "Tc–F": 1.87, "Li–F": 1.97}, "neighbours": {"Li": "6 F (2 at 1.97, 2 at 2.02 and 2 at 2.04 Å) [LiF₆ octahedron, angles 78 to 96°]", "Tc": "2 O at 1.66 Å (103° apart) and 4 F (2 at 1.87 and 2 at 2.01 Å) [TcO₂F₄ octahedron, uneven bonds, angles 76 to 103°]", "O": "1 Tc at 1.66 Å", "F1": "2 Li at 1.97 and 2.04 Å and 1 Tc at 2.01 Å", "F2": "1 Tc at 1.87 Å and 1 Li at 2.02 Å"}, "shortest_distances_of_other_pairs_Å": {"Li–Tc": 3.12, "Li–Li": 3.55}, "lowest_mixture_of_other_formulas": [{"formula": "TcO2F3", "space_group": "P2_1/c", "share_of_atoms": 0.75, "formation_energy_eV_per_atom": -1.927, "structure_is_by_analogy": true}, {"formula": "LiF", "space_group": "Fm-3m", "share_of_atoms": 0.25, "formation_energy_eV_per_atom": -3.201, "structure_is_from": "the Materials Project"}], "energy_above_that_mixture_meV_per_atom": -22}, "notes_on_the_results": {"notes": ["Through its 6 F, Li shares an edge with 1 Tc, and corners with 4 Li (Li–F–Li 125°) and 4 Tc. Through its 2 O and 4 F, Tc shares an edge with 1 Li, and corners with 4 Li.", "The strongest bonds, judged by their lengths, form layers, and the shortest contact between those is O–O at 2.96 Å.", "The relaxed crystal is itself among the listed phases, one built by analogy with a form of LiReO₂F₄.", "No moments survive from a start with parallel spins.", "The band gap is indirect, from a point near k = (0.38, 0, 0) to Γ. The least direct gap lies at Γ. Here k is in the reciprocal axes of the conventional cell."]}, "run_times": {"relaxation_and_ground_state": ["The learned potential PET-MAD, first guess at the structure, which DFT may not use (16 atoms): 23 s on 4 vCPUs (AMD EPYC).", "r²SCAN+rVV10 single point (16 atoms, 75 k-points, spin-polarised): 9 s on 4 vCPUs (AMD EPYC).", "r²SCAN+rVV10 relaxation, 2 runs (16 atoms): 9 s (192 k-points, 2 steps) and 11 s (75 k-points, 8 steps) on 16 vCPUs (AMD EPYC).", "r²SCAN+rVV10 single point with band energies (16 atoms, 75 k-points, bands at 59 k-points): 7 s on 16 vCPUs (AMD EPYC).", "r²SCAN+rVV10 single point with band energies (16 atoms, 75 k-points, bands at 22 k-points): 10 s on 4 vCPUs (AMD EPYC).", "Together these used 10 vCPU-minutes."]}}